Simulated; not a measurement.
{"series": "recombinative desorption, as the crystal changes (reaction: H* + H* → H₂(g); face: (001)-2×1; cover of the other sites: H; site: two neighbouring top atoms that aren't dimerised; strain: strained by −3.0% in its plane)", "what_changes": "the crystal", "about": "These values are gathered from the members' own records, and the series may have further members that aren't given here. A pair of members is compared in the methods that have both. The methods disagree on it if two put it in opposite orders, each by more than any stated margin, and it's otherwise too close to tell if one is within that margin. Signs are counted likewise. A percentage is null where the mean size is within the margin. Agreement between methods doesn't show that they're right.", "quantities": [{"quantity": "the barrier from the lowest earlier minimum on the surface to the saddle, in eV", "methods_and_checks": ["Plane-wave PAW DFT on slabs in the DFT code, with no zero-point terms. A learned potential proposed the structures, r²SCAN+rVV10 converged them, and any other method is a single point on those. This sort of step missed our check against measurements. Against 6 measured barriers to the desorption of H₂ from Si, Ge and diamond, and of HCl and HBr from Ge, with zero-point terms added and the lowest of our mechanisms for each, r²SCAN+rVV10 was off by 0.33 eV on average (15% of their mean size), and too high in 4. On the same structures the error was 0.34 eV (15%) in HSE06-D3(BJ), 0.43 eV (19%) in rev-vdW-DF2, 0.49 eV (21%) in RPBE. Of 8 differences over 0.3 eV between those cases, r²SCAN+rVV10 had the right sign in 8, and was off by 0.63 eV (39%) on average. Most of the references rest on desorption peaks with an assumed prefactor, and are uncertain by about 15%. The largest misses, on diamond, are each for one mechanism. RPBE has no dispersion term, so can put a state that dispersion binds, as it does a large adsorbed molecule, far too high. The methods' agreement is therefore also counted without it. A value “on a cluster” is a hybrid's on the slab, corrected to the named method on a cluster that is cut from it, and so isn't independent of that hybrid's."], "members": [{"member": "Ge, with one atom from each of two neighbouring top atoms that aren't dimerised (GeH–H and GeH–H)", "r²SCAN+rVV10": 2.13, "HSE06-D3(BJ)": 2.16, "rev-vdW-DF2": 1.88, "RPBE": 1.88}, {"member": "Si, with one atom from each of two neighbouring top atoms that aren't dimerised (SiH–H and SiH–H)", "r²SCAN+rVV10": 2.67, "CCSD(T) on a cluster": 2.97, "HSE06-D3(BJ)": 2.61, "rev-vdW-DF2": 2.54, "RPBE": 2.49, "ωB97M-V": 2.93}], "agreement": {"margin": 0.03, "all methods but RPBE and CCSD(T) on a cluster": {"on_each_member's_sign": {"agree": 2, "disagree": 0}, "on_each_pair's_order": {"agree": 1, "disagree": 0}}, "all methods": {"on_each_member's_sign": {"agree": 2, "disagree": 0}, "on_each_pair's_order": {"agree": 1, "disagree": 0}}, "HSE06-D3(BJ) against r²SCAN+rVV10": {"on_each_member's_sign": {"agree": 2, "disagree": 0}, "on_each_pair's_order": {"agree": 1, "disagree": 0}, "mean_difference": -0.015, "mean_absolute_difference_as_percent_of_the_mean_size": 1.9, "mean_absolute_difference_in_changes_between_members_as_percent_of_their_mean_size": 16.7}, "rev-vdW-DF2 against r²SCAN+rVV10": {"on_each_member's_sign": {"agree": 2, "disagree": 0}, "on_each_pair's_order": {"agree": 1, "disagree": 0}, "mean_difference": -0.19, "mean_absolute_difference_as_percent_of_the_mean_size": 7.9, "mean_absolute_difference_in_changes_between_members_as_percent_of_their_mean_size": 22.2}, "RPBE against r²SCAN+rVV10": {"on_each_member's_sign": {"agree": 2, "disagree": 0}, "on_each_pair's_order": {"agree": 1, "disagree": 0}, "mean_difference": -0.215, "mean_absolute_difference_as_percent_of_the_mean_size": 9.0, "mean_absolute_difference_in_changes_between_members_as_percent_of_their_mean_size": 13.0}}}, {"quantity": "the largest rise on the whole way from the reactants to the products, any desorption included, in eV", "methods_and_checks": ["Plane-wave PAW DFT on slabs in the DFT code, with no zero-point terms. A learned potential proposed the structures, r²SCAN+rVV10 converged them, and any other method is a single point on those. This sort of step missed our check against measurements. Against 6 measured barriers to the desorption of H₂ from Si, Ge and diamond, and of HCl and HBr from Ge, with zero-point terms added and the lowest of our mechanisms for each, r²SCAN+rVV10 was off by 0.33 eV on average (15% of their mean size), and too high in 4. On the same structures the error was 0.34 eV (15%) in HSE06-D3(BJ), 0.43 eV (19%) in rev-vdW-DF2, 0.49 eV (21%) in RPBE. Of 8 differences over 0.3 eV between those cases, r²SCAN+rVV10 had the right sign in 8, and was off by 0.63 eV (39%) on average. Most of the references rest on desorption peaks with an assumed prefactor, and are uncertain by about 15%. The largest misses, on diamond, are each for one mechanism. RPBE has no dispersion term, so can put a state that dispersion binds, as it does a large adsorbed molecule, far too high. The methods' agreement is therefore also counted without it. A value “on a cluster” is a hybrid's on the slab, corrected to the named method on a cluster that is cut from it, and so isn't independent of that hybrid's."], "members": [{"member": "Ge, with one atom from each of two neighbouring top atoms that aren't dimerised (GeH–H and GeH–H)", "r²SCAN+rVV10": 2.13, "HSE06-D3(BJ)": 2.16, "rev-vdW-DF2": 1.88, "RPBE": 1.88}, {"member": "Si, with one atom from each of two neighbouring top atoms that aren't dimerised (SiH–H and SiH–H)", "r²SCAN+rVV10": 2.67, "CCSD(T) on a cluster": 2.97, "HSE06-D3(BJ)": 2.61, "rev-vdW-DF2": 2.54, "RPBE": 2.49, "ωB97M-V": 2.93}], "agreement": {"margin": 0.03, "all methods but RPBE and CCSD(T) on a cluster": {"on_each_member's_sign": {"agree": 2, "disagree": 0}, "on_each_pair's_order": {"agree": 1, "disagree": 0}}, "all methods": {"on_each_member's_sign": {"agree": 2, "disagree": 0}, "on_each_pair's_order": {"agree": 1, "disagree": 0}}, "HSE06-D3(BJ) against r²SCAN+rVV10": {"on_each_member's_sign": {"agree": 2, "disagree": 0}, "on_each_pair's_order": {"agree": 1, "disagree": 0}, "mean_difference": -0.015, "mean_absolute_difference_as_percent_of_the_mean_size": 1.9, "mean_absolute_difference_in_changes_between_members_as_percent_of_their_mean_size": 16.7}, "rev-vdW-DF2 against r²SCAN+rVV10": {"on_each_member's_sign": {"agree": 2, "disagree": 0}, "on_each_pair's_order": {"agree": 1, "disagree": 0}, "mean_difference": -0.19, "mean_absolute_difference_as_percent_of_the_mean_size": 7.9, "mean_absolute_difference_in_changes_between_members_as_percent_of_their_mean_size": 22.2}, "RPBE against r²SCAN+rVV10": {"on_each_member's_sign": {"agree": 2, "disagree": 0}, "on_each_pair's_order": {"agree": 1, "disagree": 0}, "mean_difference": -0.215, "mean_absolute_difference_as_percent_of_the_mean_size": 9.0, "mean_absolute_difference_in_changes_between_members_as_percent_of_their_mean_size": 13.0}}}, {"quantity": "the reaction energy, in eV", "methods_and_checks": ["Plane-wave PAW DFT on slabs in the DFT code, with no zero-point terms. A learned potential proposed the structures, r²SCAN+rVV10 converged them, and any other method is a single point on those. This sort of step missed our check against measurements. Against 6 measured barriers to the desorption of H₂ from Si, Ge and diamond, and of HCl and HBr from Ge, with zero-point terms added and the lowest of our mechanisms for each, r²SCAN+rVV10 was off by 0.33 eV on average (15% of their mean size), and too high in 4. On the same structures the error was 0.34 eV (15%) in HSE06-D3(BJ), 0.43 eV (19%) in rev-vdW-DF2, 0.49 eV (21%) in RPBE. Of 8 differences over 0.3 eV between those cases, r²SCAN+rVV10 had the right sign in 8, and was off by 0.63 eV (39%) on average. Most of the references rest on desorption peaks with an assumed prefactor, and are uncertain by about 15%. The largest misses, on diamond, are each for one mechanism. RPBE has no dispersion term, so can put a state that dispersion binds, as it does a large adsorbed molecule, far too high. The methods' agreement is therefore also counted without it. A value “on a cluster” is a hybrid's on the slab, corrected to the named method on a cluster that is cut from it, and so isn't independent of that hybrid's."], "members": [{"member": "Ge, with one atom from each of two neighbouring top atoms that aren't dimerised (GeH–H and GeH–H)", "r²SCAN+rVV10": -0.06, "HSE06-D3(BJ)": -0.02, "rev-vdW-DF2": -0.14, "RPBE": -0.34, "ωB97M-V on a cluster": 0.03}, {"member": "Si, with one atom from each of two neighbouring top atoms that aren't dimerised (SiH–H and SiH–H)", "r²SCAN+rVV10": 0.13, "CCSD(T) on a cluster": 0.2, "HSE06-D3(BJ)": 0.16, "rev-vdW-DF2": 0.09, "RPBE": -0.18, "ωB97M-V": 0.26}], "agreement": {"margin": 0.03, "all methods but RPBE and ωB97M-V on a cluster and CCSD(T) on a cluster": {"on_each_member's_sign": {"agree": 1, "disagree": 0, "too_close_to_tell": 1}, "on_each_pair's_order": {"agree": 1, "disagree": 0}}, "all methods": {"on_each_member's_sign": {"agree": 0, "disagree": 1, "too_close_to_tell": 1}, "on_each_pair's_order": {"agree": 1, "disagree": 0}}, "HSE06-D3(BJ) against r²SCAN+rVV10": {"on_each_member's_sign": {"agree": 1, "disagree": 0, "too_close_to_tell": 1}, "on_each_pair's_order": {"agree": 1, "disagree": 0}, "mean_difference": 0.035, "mean_absolute_difference_as_percent_of_the_mean_size": 36.8, "mean_absolute_difference_in_changes_between_members_as_percent_of_their_mean_size": 5.3}, "rev-vdW-DF2 against r²SCAN+rVV10": {"on_each_member's_sign": {"agree": 2, "disagree": 0}, "on_each_pair's_order": {"agree": 1, "disagree": 0}, "mean_difference": -0.06, "mean_absolute_difference_as_percent_of_the_mean_size": 63.2, "mean_absolute_difference_in_changes_between_members_as_percent_of_their_mean_size": 21.1}, "RPBE against r²SCAN+rVV10": {"on_each_member's_sign": {"agree": 1, "disagree": 1}, "on_each_pair's_order": {"agree": 1, "disagree": 0}, "mean_difference": -0.295, "mean_absolute_difference_as_percent_of_the_mean_size": 310.5, "mean_absolute_difference_in_changes_between_members_as_percent_of_their_mean_size": 15.8}}}]}